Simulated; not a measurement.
{"formula": "C2H10Cl4N2Zn", "space_group": "P2_12_12_1", "property": "orbital make-up of the electronic states", "method": {"name": "r²SCAN+rVV10, with Löwdin's projections of the states", "program": "our DFT code", "known_error": "In our tests on 61 crystals, our DFT code and VASP agreed within 0.05 eV on a centre and 1 point on a share nine times in ten, but another choice of orbitals often changes a share by 10 to 60% of itself, and typically moves a centre by 0.1 eV, or by 0.3 for an early metal's d and 0.7 for a metal's p."}, "notes": ["Our DFT code projects the states on free atoms' orbitals, made orthogonal by Löwdin's method, and our own script averages over energy, so counts and shares are approximate.", "A shell's centre is the mean energy of the middle 80% of its filled states, over all its element's atoms, and its marks are the means around their 10% and 90% points. Its count includes its share of the bonds, so a formally empty shell has one too.", "What a shell has below the lowest energy that is counted, as in the 2s bands of N, O and F, is left out, so its count can be short.", "In our tests against measurement (in arXiv:1505.05245 and arXiv:2007.11150), r²SCAN put the d states of Zn and Cd 1.6 to 3.2 eV too high.", "Energies are from the valence-band top, and states are counted down to −12 eV, or −17 for Zn 3d. A shell may have gaps between its marks, so its centre is a mean and needn't be a level. Weight in a distant band can pull a mark far out, and the centre too.", "The shares of the highest filled and the lowest empty state are means over any states that are degenerate with them. Those within 0.3 eV can differ, since a flatter band nearby can outweigh that state.", "The remaining notes are on the crystal's structure and ground state.", "In a crystal of molecules, the gap in r²SCAN+rVV10 was typically 35 to 45% narrower than by G₀W₀ in our tests."], "caution": "Some of these results are doubtful; see the notes after them.", "values": {"filled_shells": {"N 2p": {"electrons_per_atom": 3.9, "centre_eV": -7.19, "lower_mark_eV": -8.9, "upper_mark_eV": -4.4}, "H 1s": {"electrons_per_atom": 0.5, "centre_eV": -5.9, "lower_mark_eV": -9.3, "upper_mark_eV": -2.9}, "Zn 3d": {"electrons_per_atom": 10.0, "centre_eV": -4.54, "lower_mark_eV": -4.7, "upper_mark_eV": -3.3}, "C 2p": {"electrons_per_atom": 2.9, "centre_eV": -4.93, "lower_mark_eV": -8.5, "upper_mark_eV": -2.8}, "Cl 3p": {"electrons_per_atom": 5.7, "centre_eV": -0.94, "lower_mark_eV": -2.8, "upper_mark_eV": -0.2}}, "shares_within_0.3_eV_of_the_valence_band_top_percent": {"Cl 3p": 93, "Zn 3d": 5, "N 2p": 1, "the rest": 1}, "shares_within_0.3_eV_of_the_conduction_band_bottom_percent": {"H 1s": 18, "Cl 3p": 12, "C 2p": 4, "N 2p": 1, "the rest": 65}, "shares_of_the_highest_filled_state_percent": {"Cl 3p": 93, "Zn 3d": 5, "N 2p": 1, "the rest": 1}, "shares_of_the_lowest_empty_state_percent": {"H 1s": 19, "Cl 3p": 11, "C 2p": 3, "N 2p": 2, "the rest": 65}}, "structure": {"cell": {"a": 8.696, "b": 9.698, "c": 10.904}, "sites": [["N", "4a", 0.061, 0.0841, 0.3408], ["N", "4a", 0.0965, 0.1504, 0.8356], ["H", "4a", 0.002, 0.1602, 0.8923], ["H", "4a", 0.0441, 0.5765, 0.2013], ["H", "4a", 0.0436, 0.075, 0.434], ["H", "4a", 0.058, 0.1344, 0.7475], ["H", "4a", 0.1053, 0.1805, 0.3199], ["H", "4a", 0.1018, 0.8774, 0.2997], ["H", "4a", 0.1565, 0.2415, 0.8398], ["H", "4a", 0.123, 0.9393, 0.87], ["H", "4a", 0.194, 0.9975, 0.2008], ["H", "4a", 0.2237, 0.0508, 0.9716], ["Zn", "4a", 0.2429, 0.5524, 0.911], ["C", "4a", 0.165, 0.9743, 0.2959], ["C", "4a", 0.1928, 0.0326, 0.8761], ["Cl", "4a", -0.0016, 0.4652, 0.8946], ["Cl", "4a", 0.105, 0.6369, 0.4186], ["Cl", "4a", 0.2164, 0.345, 0.2262], ["Cl", "4a", 0.2277, 0.2952, 0.5636]], "relaxed_in": "r²SCAN+rVV10", "starting_structure": "a measured one from the Crystallography Open Database"}, "ground_state": {"method": "r²SCAN+rVV10", "program": "our DFT code", "energy_above_hull_meV_per_atom": 54, "magnetic_order": "none"}, "notes_on_the_results": {"notes": ["The rest of the states lies in shells that aren't named, such as most elements' outer s, or in no orbital, as between the atoms. At the conduction-band bottom it is so large that the named shells are a poor description. Most metals' empty p shells aren't projected on, so their neighbours' counts and shares take in part of that weight."]}, "run_times": {"this_property": ["Our DFT code, r²SCAN+rVV10 single point with density of states (76 atoms, 3×3×3 k-mesh, 210-point k-mesh for the density of states): 2.5 min on 16 vCPUs (AMD EPYC)."]}}